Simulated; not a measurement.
{"formula": "Ba8RhAu2Sb", "space_group": "P2/m", "property": "electric field gradients and quadrupole couplings", "method": {"name": "r²SCAN", "program": "dft", "known_error": "These runs use's own PAW data, which differ from the ground state's."}, "notes": ["The gradients are for atoms at rest. Vzz is the tensor's principal value of largest size. A coupling is the size of eQVzz/h, for the isotope's tabulated quadrupole moment Q (Stone, IAEA, INDC(NDS)-0833, 2021). A site's number counts its element's sites in the structure's order.", "Spin–orbit coupling is left out, which can move the gradients at and beside Au and Sb. In our tests it moved some heavy elements' by next to nothing, and Bi's in Bi₂Se₃ by over half.", "At Ba1, Ba2, Ba3, Rh and Sb, a coarser mesh of k-points may change the gradient by up to a quarter, or by 0.04 × 10²¹ V/m² where it is small."], "caution": "Some of these results are doubtful; see the notes after them.", "structure": {"cell": {"a": 7.698, "b": 9.747, "c": 7.843, "beta": 90.17}, "sites": [["Ba", "2m", 0.2669, 0, 0.693], ["Ba", "2n", 0.2753, 0.5, 0.6649], ["Ba", "4o", 0.2124, 0.2238, 0.176], ["Rh", "1a", 0, 0, 0], ["Au", "2l", 0.5, 0.2453, 0.5], ["Sb", "1b", 0, 0.5, 0]], "relaxed_in": "r²SCAN", "starting_structure": "a calculated one from the Alexandria database"}, "values": {"sites": {"Ba1": {"Vzz_1e21_V_per_m2": -4.65, "asymmetry": 0.16, "isotope": "137Ba", "quadrupole_coupling_size_MHz": 26.5, "highest_NQR_line_MHz": 13.3}, "Ba2": {"Vzz_1e21_V_per_m2": -12.2, "asymmetry": 0.78, "isotope": "137Ba", "quadrupole_coupling_size_MHz": 69.5, "highest_NQR_line_MHz": 38.1}, "Ba3": {"Vzz_1e21_V_per_m2": -8.32, "asymmetry": 0.78, "isotope": "137Ba", "quadrupole_coupling_size_MHz": 47.5, "highest_NQR_line_MHz": 26.0}, "Rh": {"Vzz_1e21_V_per_m2": -2.63, "asymmetry": 0.03}, "Au": {"Vzz_1e21_V_per_m2": 7.11, "asymmetry": 0.88, "Vzz_axis": "along b", "isotope": "197Au", "quadrupole_coupling_size_MHz": 94.0, "highest_NQR_line_MHz": 52.8}, "Sb": {"Vzz_1e21_V_per_m2": 5.93, "asymmetry": 0.44, "isotope": "121Sb", "quadrupole_coupling_size_MHz": 77.9, "highest_NQR_line_MHz": 22.6}}}, "ground_state": {"method": "r²SCAN", "program": "dft", "energy_above_hull_meV_per_atom": 70, "magnetic_order": "none"}, "notes_on_the_results": {"notes": ["By Löwdin's projections in the DFT code, Au's d orbitals hold 9.72 electrons, and dxy + dx²−y² − (dxz + dyz)/2 − dz² is 0.00, with z along the axis of Vzz. These counts move charge from anions to cations, so they compare only between sites with like neighbours, and to about 0.03 electron. A positive imbalance makes Vzz more positive, but uneven p orbitals, which aren't counted, often outweigh it.", "The gradient at Au is less sure than the known error says. Those of linear gold(I) were 11 to 38% too small, and those of square-planar gold(III) up to 1.9 mm/s off, most of all where the measured one is near zero.", "Where the asymmetry is near 1, Vzz's sign and axis say little."]}, "run_times": {"this_property": ["r²SCAN single point with electric field gradients (12 atoms, 336 k-points): 5.6 min on 4 vCPUs (Intel Xeon).", "r²SCAN single point with electric field gradients on a coarser k-mesh as a check (12 atoms, 150 k-points): 45 s on 4 vCPUs (Intel Xeon).", "r²SCAN single point (12 atoms, 150 k-points): 25 s on 16 vCPUs (AMD EPYC).", "Together these used 32 vCPU-minutes."]}}